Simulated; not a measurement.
{"formula": "BiRhSe", "space_group": "P2_13", "property": "point defect", "of": {"defect": "Rh vacancy"}, "method": {"name": "HSE06 supercell at one k-point, with the atoms held where r²SCAN left them after a search in PBEsol, and corrected for its size", "program": "VASP 6.6.1, with our DFT code for the band gap and the permittivities, and pydefect 0.10.1 for the correction", "known_error": "This sort of defect wasn't checked systematically, but donors' levels deeper than 0.1 eV were 0.3 eV from measured ones on average, and anion vacancies' 0.5 eV."}, "notes": ["Charges from +3 to −3 were calculated, in a supercell of 48 atoms whose images lie 11.0 Å apart. There, at one k-point, VASP relaxed 22 defect structures with PBEsol, and then, with r²SCAN, the best at each charge that the defect held. A relaxation stops, often at its first step in the second functional, once it is predicted to gain under 4 meV more in the first or 8 meV in the second, and that gain is counted. One that runs out of steps may have up to 50 meV left. The size correction (after Kumagai and Oba) uses a static permittivity of 35.", "The remaining notes are on the crystal's structure and ground state.", "The ground state's two gaps alone don't show whether spin–orbit coupling has inverted the bands.", "Without spin–orbit coupling, the gap in r²SCAN of a compound of Pb, Bi or Po can be far wider than the real one, as it is in PbTe and Bi₂Te₃.", "With spin–orbit coupling a gap in r²SCAN is usually too narrow, unless the bands are inverted, so it needn't be nearer the real one than the gap without."], "caution": "Some of these results are doubtful; see the notes after them.", "structure": {"cell": {"a": 6.34}, "sites": [["Bi", "4a", 0.3709, 0.3709, 0.3709], ["Rh", "4a", 0.0127, 0.0127, 0.0127], ["Se", "4a", 0.6219, 0.6219, 0.6219]], "relaxed_in": "r²SCAN", "starting_structure": "a calculated one from the Materials Project"}, "values": {"host_band_gap_eV": 0.7, "further_charges_may_be_stable": true}, "ground_state": {"method": "r²SCAN", "program": "our DFT code", "energy_above_hull_meV_per_atom": 0, "magnetic_order": "none"}, "notes_on_the_results": {"notes": ["VASP then ran HSE06 on six of the defect's structures and on the perfect cell, with the atoms held. Those are the states that were stable in r²SCAN or might become so, and the hybrid hasn't tested any other charge. The valence-band top is the perfect cell's highest level, moved by r²SCAN's step from its k-point to the true top, and the gap of 0.7 eV is HSE06's by our DFT code. These values leave out spin–orbit coupling, which narrows the ground state's gap by 0.11 eV.", "A charge of +1 or +2 isn't counted, since its last carriers may belong to the host, and stay near the defect only in so small a cell. But it may be a real state of the defect.", "As the Fermi level rises through the gap, the defect's charge seems to go from +2 to +1, then 0, then −1, then −2. (+2/+1) isn't settled, and came out 0.02 eV above the valence-band top and 0.68 eV below the conduction-band bottom. (+1/0) isn't settled, and came out 0.14 eV above the valence-band top and 0.56 eV below the conduction-band bottom. (0/−1) lies 0.24 eV above the valence-band top and 0.47 eV below the conduction-band bottom. (−1/−2) lies 0.35 eV above the valence-band top and 0.35 eV below the conduction-band bottom.", "Counting from the valence-band top, the study from r²SCAN's energies, in the same gap, has (0/−1) at 0.34 eV; (−1/−2) at 0.47 eV.", "At a charge of +1, its 3 nearest Se (at first 2.56 Å away) move about 0.05 Å outwards, and its 3 nearest Bi (at first 2.70 Å away) move by under 0.05 Å on average. At a charge of 0, with one unpaired electron and 59% of the atoms' spin on two Bi and six Rh, its 3 nearest Se (at first 2.56 Å away) move about 0.05 Å outwards, and its 3 nearest Bi (at first 2.70 Å away) move about 0.05 Å inwards. At a charge of +2, with one unpaired electron and 36% of the atoms' spin on one Bi and one Rh, its 3 nearest Se (at first 2.56 Å away) move about 0.05 Å outwards, and its 3 nearest Bi (at first 2.70 Å away) move about 0.05 Å outwards. At a charge of −1, its 3 nearest Se (at first 2.56 Å away) move about 0.05 Å outwards, and its 3 nearest Bi (at first 2.70 Å away) move about 0.05 Å inwards. At a charge of −2, with one unpaired electron and 39% of the atoms' spin on two Bi and one Rh, its 3 nearest Se (at first 2.56 Å away) move about 0.05 Å outwards, and its 3 nearest Bi (at first 2.70 Å away) move about 0.1 Å inwards.", "So near the valence-band top, and at so high a charge, (+2/+1) may not lie in the gap at all, given the error of the correction for the cell's size.", "The study in r²SCAN has these doubts, which the hybrid hasn't tested. Two or more of the vacancy's holes can bond the anions around it in many ways, and the search began from few of those. In our tests on cations' vacancies a wider one lowered some states by over 1 eV, and changed the stable charges of 25 of 38, mostly by adding a positive one low in the gap. So at the charges that hold that many holes the energy may be too high, and a stable charge or a level may be missing or wrong.", "The charge −1 is stable by only 0.05 eV, which is within this method's error, so it may not be stable at all."]}, "run_times": {"this_property": ["Our DFT code, HSE06 single point with band energies (12 atoms, 54 k-points, bands at 4 k-points): 3.2 min on 16 vCPUs (Intel Xeon).", "Our DFT code, HSE06 single point (12 atoms, 54 k-points): 29 s on 16 vCPUs (Intel Xeon).", "Our DFT code, r²SCAN single point with band energies (12 atoms, 5×5×5 k-mesh, bands at 4 k-points): 16 s on 4 vCPUs (Intel Xeon).", "Our DFT code, r²SCAN DFPT Γ-point phonons, permittivity and Born charges with their ground state (12 atoms, 250 k-points, 360-point k-mesh for the field's response in a reduced basis): 33 min on 16 vCPUs (Intel Xeon).", "pydefect, finite-size charge corrections, 30 runs: 2 s each on 4 vCPUs (AMD EPYC), summing to 60 s.", "Its runs, timed or not, include those on the perfect crystal, and the semilocal search for the defect's structures."]}}